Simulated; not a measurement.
{"formula": "Na2PtH8", "space_group": "C2/m", "property": "band gap", "method": {"name": "HSE06, without phonons or spin–orbit coupling, but for the values that name the coupling", "program": "dft", "known_error": "In our tests on nine compounds of Pd, Pt or Ir without moments, none an oxide, fluoride or chloride, HSE06 missed the measured gap by 0.3 eV on average, either way."}, "notes": ["The change that spin–orbit coupling makes to the gap is from HSE06 made self-consistent with it.", "Coordinates of k are in the reciprocal axes of the conventional cell."], "structure": {"cell": {"a": 9.316, "b": 5.182, "c": 5.551, "beta": 125.01}, "sites": [["Na", "4i", 0.2465, 0, 0.7443], ["Pt", "2a", 0, 0, 0], ["H", "4i", 0.2068, 0, 0.2736], ["H", "4i", 0.4898, 0, 0.4246], ["H", "8j", 0.0383, 0.2222, 0.8357]], "relaxed_in": "r²SCAN", "starting_structure": "a calculated one from the Alexandria database"}, "values": {"band_gap_eV": 5.53, "gap_type": "indirect", "valence_top_at": "zone-boundary point k = (0, 0, 0.5)", "conduction_bottom_at": "zone-boundary point k = (0.5, 0.5, 0)", "least_direct_gap_eV": 5.69, "least_direct_gap_at": "zone-boundary point k = (0.5, 0.5, 0)", "band_gap_with_spin_orbit_eV": 5.35, "least_direct_gap_with_spin_orbit_eV": 5.57}, "ground_state": {"method": "r²SCAN", "program": "dft", "energy_above_hull_meV_per_atom": 51, "band_gap_eV": 4.85, "band_gap_with_spin_orbit_eV": 4.66, "magnetic_order": "none"}, "run_times": {"this_property": ["HSE06 single point with band energies, 2 runs (11 atoms): 9 s (36 k-points, bands at 2 k-points) and 14 s (48 k-points, bands at 3 k-points) on 16 vCPUs (Intel Xeon).", "HSE06+SOC single point with band energies (11 atoms, 36 k-points, bands at 2 k-points): 31 s on 16 vCPUs (Intel Xeon).", "Together these used 14 vCPU-minutes."]}}